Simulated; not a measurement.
{"formula": "LaYbO3", "space_group": "Pnma", "property": "band gap and magnetic moments under pressure", "method": {"name": "r²SCAN, from cells of slightly less and more volume with the shape and atoms relaxed, at 0 K", "program": "dft", "known_error": "In our tests of r²SCAN on nine mostly stiff crystals without moments, the gap's dE/d ln V was on average 1.0 eV from the measured one and its dE/dP 7 meV per GPa, though a soft crystal's error per GPa can be many times that, and those tests say nothing of a magnet's slopes."}, "notes": ["The slopes leave out spin–orbit coupling, which can change them.", "The remaining notes are on the crystal's structure and ground state.", "r²SCAN binds trivalent Yb too weakly, by about 0.6 eV for each Yb atom beyond its usual error, and divalent YbCl₂ by 0.4, in our tests against measurement. It also puts Yb's filled 4f levels too high, which narrows the gap of a compound of divalent Yb or closes it.", "Beside the open 4f shell of trivalent Ce, Eu or Yb, the gap in r²SCAN usually opens at the 4f levels, and was 4 to 8 times too narrow in our tests on five oxides.", "With spin–orbit coupling a gap in r²SCAN is usually too narrow, so it needn't be nearer the real one than the gap without.", "r²SCAN can choose the wrong magnetic order, or give one to a crystal that really has none."], "caution": "Some of these results are doubtful; see the notes after them.", "values": {"gap_slope_with_pressure_meV_per_GPa": 0.7, "gap_slope_with_log_volume_eV": -0.1, "least_direct_gap_slope_with_log_volume_eV": -0.15, "log_moment_slope_with_log_volume": 0.01, "hydrostatic_bulk_modulus_GPa": 150}, "structure": {"cell": {"a": 6.016, "b": 8.407, "c": 5.834}, "sites": [["La", "4c", 0.0491, 0.25, 0.4845], ["Yb", "4a", 0, 0, 0], ["O", "4c", 0.4452, 0.25, 0.6224], ["O", "8d", 0.1975, 0.5658, 0.6967]], "relaxed_in": "r²SCAN", "starting_structure": "a calculated one from the Materials Project"}, "ground_state": {"method": "r²SCAN", "program": "dft", "energy_above_hull_meV_per_atom": 0, "band_gap_eV": 0.71, "band_gap_with_spin_orbit_eV": 0.6, "magnetic_order": "ferromagnetic", "kind_of_order_is_decided_in_this_method": false}, "notes_on_the_results": {"notes": ["With 2% less and more volume (steps of 0.02 in ln V), and the shape and atoms relaxed, in the same magnetic order, the pressure changes by +3.13 and −2.86 GPa, which is a bulk modulus of 150 GPa. Each 1% of volume changes a by 0.27%, b by 0.46% and c by 0.27%.", "The r²SCAN gap changes by +1 meV when squeezed and by −4 meV when stretched, so dE/d ln V is −0.10 eV and dE/dP is 0.7 meV per GPa. The two sides differ, so that slope is rough.", "The least direct gap changes by +2 meV when squeezed and by −5 meV when stretched, so its dE/d ln V is −0.15 eV and its dE/dP is 1.0 meV per GPa. The two sides differ, so that slope is rough.", "The integral of the spin density's size, which is 0.21 μB per atom, changes by −0.01% when squeezed and by +0.02% when stretched, so d ln m/d ln V is 0.01. The net moment doesn't change.", "A slope of under 1 eV in the volume is within the method's error, so even its sign is unsure.", "The remaining notes are on the crystal's structure and ground state.", "The magnetic order is undecided, since the lowest states are too close to rank with confidence.", "The gap depends on the order: in r²SCAN and on the same k-points, another state, with opposed spins and no net moment, has a gap that is 0.10 eV wider."]}, "run_times": {"this_property": ["r²SCAN relaxation in a fixed cell, 6 runs (20 atoms, 144 k-points, spin-polarised): from 2.0 min (1 step) to 9.5 min (5 steps) on 16 vCPUs, summing to 26 min.", "r²SCAN single point with band energies, 3 runs (20 atoms, 144 k-points, bands at 49 k-points, spin-polarised): 28 to 39 s each on 16 vCPUs (AMD EPYC), summing to 1.7 min.", "Together these used 7.4 vCPU-hours."]}}